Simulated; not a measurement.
{"step": "Co(CO)3(NO)* → Co(CO)3* + NO*", "covered_by": "Si*, 16 in the cell, or 13.7 a nm²", "face": "CoSi(100)", "about": "Part of a network of reactions for the thermal atomic layer deposition of CoSi on itself. The slab was cut from the crystal at rev-vdW-DF2's lattice (a = 4.419 Å), and is 7.5 Å thick, with its lowest 50% of atoms held and Co and Si outermost. In rev-vdW-DF2 it had the lowest surface energy, by only 1 to 3%, of 29 endings of 6 low-index faces that aren't polar, each in its smallest cell, at chemical potentials midway between those of the film's equilibria with its two neighbouring solids. In rev-vdW-DF2's tests of this slab with Cl, CO and an adatom, a finer k-mesh than the energies' moved an energy of adsorption by up to 0.008 eV (0.5%), a wider cell (where the site was the same) by 0.005 eV (0.3%), and more held layers by 0.01 eV (0.7%), where the percentages are of those energies' mean size. The clean slab has no moment in rev-vdW-DF2, but r²SCAN+rVV10 has a magnetic state that is 20 meV an atom lower, which isn't used.", "method": "Plane-wave PAW DFT in our DFT code. rev-vdW-DF2 made the structures and vibrations, from starts that learned potentials proposed, and r²SCAN+rVV10, optB88-vdW and RPBE are single points on those structures. optB88-vdW is close kin to rev-vdW-DF2, so their agreement shows little. RPBE has no dispersion, so it binds large fragments too weakly, to the slab and to each other. A star marks what is adsorbed. Energies are electronic, with no zero-point energy unless they say so. PET-MAD ran with D3 dispersion. The slab is Co48Si48, with its lowest 48 atoms held, in a cell of 1.17 nm² by 27.5 Å, with a dipole correction. Its k-mesh is 2×2 shifted for structures and 3×3 for energies, which are extrapolated from a Gaussian smearing of 0.2 eV. Each energy had a search for lower electronic states. rev-vdW-DF2's also tested for a magnet, and the other methods have spin only where it found one. In a bond or a structure the slab's atoms are marked (s) and the layer's (l), and z is from the slab's highest atom under the layer alone. Atoms count as bonded within 1.22 times the sum of their covalent radii plus 0.1 Å, and hollows of different stacking aren't told apart. Wavenumbers are with the slab held still, so by the reduced mass the stretch of a bond to one of its atoms is too low, by up to about half where that atom is much the lighter. The layer is held still too, so the stretch of a heavy atom's bond to one of its light atoms can be several times too low. The layer serves as the surface. Its atoms stay near their places in the lowest arrangement found in which all touch the slab, and none of the slab's moves by over about 1.8 Å. Each energy is taken against that layer alone. Whatever the equation names is added to the whole layer. Whether such a layer would form, or last at a process's temperature, isn't tested here. Each reactant and product is at its lowest found, in a cell of its own with the whole layer.", "the_layer_alone_in_rev-vdW-DF2": {"copies_by_their_bonds": {"Si to 1 Co and 1 Si": 6, "Si to 2 Co and 1 Si": 3, "Si to 1 Co": 2, "Si to 2 Co and 2 Si": 2, "Si to 1 Si": 2, "Si to 2 Co and 3 Si": 1}, "contacts_of_bonding_length_between_copies": {"Si–Si": 22}}, "search": "The learned potential PET-MAD began 18 scans and 40 guesses with the bonds half made, and refined the lowest. DFT tried 3 of its lowest paths, and a lower one may exist. Moves between sites are taken to be faster than the step.", "known_errors": ["Against 15 barriers of small molecules on Ru, Rh, Ir and NiAl, derived from measurements (three are those of functionals that match molecular beams, one of them RPBE), the mean absolute error was 0.41 eV (46% of the mean size) in rev-vdW-DF2, 0.50 (55%) in r²SCAN+rVV10, 0.35 (39%) in optB88-vdW and 0.16 (18%) in RPBE. On average rev-vdW-DF2 put the 7 from the gas 0.56 eV (77%) too low, the 5 splittings on the surface 0.29 eV (31%) too low and the 3 recombinations 0.28 eV (22%) too high. In rev-vdW-DF2, 29 differences between them of over 0.2 eV (0.87 on average) were 58% off, and 86% had the right sign. So rev-vdW-DF2 missed our pass mark (0.2 eV and 25%, with differences under 50% off and 85% right in sign). RPBE met it. Trends between faces are barely tested. No measured case had a halogen, a precursor or a large ligand, or was on Mo or a silicide.", "In all 26 whole reactions that were checked against tabulated enthalpies (of metal halides, carbonyls and RuO₄), all four methods put the way from the gaseous precursor to the film too far uphill, by a mean 1.6 to 1.9 eV a molecule (47% to 57% of the mean size). Their spread doesn't show this error, and how it's shared among the steps is unknown.", "That check is of clean faces. Among spectators only two values were checked, water's binding among O on Ru and CO's barrier to burning among O on Rh (with 0.44 of a layer, against the measured 0.5), and the mean absolute error was 0.18 eV (20% of the mean size) in rev-vdW-DF2, 0.33 (37%) in r²SCAN+rVV10, 0.18 (21%) in optB88-vdW and 0.27 (30%) in RPBE. These are too few for a pass.", "A lower arrangement may exist. A fragment that is no step's reactant has seldom had such a start.", "Of 161 random states and tops on covered faces, a search twice as long from another seed found one lower by over 0.1 eV for 29 (18%), by 1.12 eV at most, and only a higher one for 25. It found one for 1 of the 2 that had none.", "In 14 random cases with no spin in the narrower cells, VASP's r²SCAN+rVV10 gave the saddles' heights over their two ends within 0.008 eV of this program's on average (1.0% of their mean size), and 0.04 eV at worst."], "outcome": "The top is a saddle that was converged on DFT's forces, with a negative curvature along its mode. DFT relaxations from its two sides gave the structures before and after it. Those could stop at 0.05 eV/Å, so either may be a shelf and no true minimum.", "top_above_the_reactants_eV": {"covered": {"rev-vdW-DF2": 0.38, "r²SCAN+rVV10": 0.49, "optB88-vdW": 0.23, "RPBE": 0.12, "range": "0.37 eV, 121% of their mean size (0.26 eV without RPBE)"}}, "top_above_the_free_molecule_eV": {"covered": {"rev-vdW-DF2": -1.36, "r²SCAN+rVV10": -1.55, "optB88-vdW": -1.61, "RPBE": -0.12, "range": "1.49 eV, 128% of their mean size (0.25 eV without RPBE)", "signs": "agree"}}, "rates": {"about": "By transition-state theory, at kT/h over the highest in free energy of the top and the two sides, with no tunnelling, diffusion or count of equivalent paths. Where two fragments meet, a constant is per site, and is to be multiplied by both coverages. The adsorbate's atoms vibrate harmonically on a rigid slab, with imaginary modes and those under 50 cm⁻¹ raised to that, which understates the entropy of what is loosely bound. They leave out the layer's own vibrations and the entropy of its arrangements. The products apart have no energy here, so no rise to them is counted.", "°C": [200, 300, 400], "forward": {"rev-vdW-DF2_zero_point_change_to_the_top_eV": -0.02, "rev-vdW-DF2_prefactor_over_the_top_at_300_°C_per_s": "6.2e+12", "log10_rate_constant_per_s": {"rev-vdW-DF2": [8.9, 9.6, 10.1], "r²SCAN+rVV10": [7.8, 8.7, 9.3], "optB88-vdW": [10.5, 11.0, 11.3], "RPBE": [11.8, 12.0, 12.1], "range": [4.0, 3.3, 2.8], "range_without_RPBE": [2.7, 2.3, 2.0]}}, "from_the_gas": {"about": "Of an ideal gas that is trapped at every collision, and then either leaves or takes this step, on 15 sites a nm².", "collisions_per_site_and_s_at_10_Pa": [6100.0, 5600.0, 5100.0], "log10_chance_per_collision": {"rev-vdW-DF2": [0.0, 0.0, 0.0], "r²SCAN+rVV10": [0.0, 0.0, 0.0], "optB88-vdW": [0.0, 0.0, 0.0], "RPBE": [-4.6, -4.7, -4.8], "range": [4.6, 4.7, 4.8], "range_without_RPBE": [0.0, 0.0, 0.0]}}}, "in_rev-vdW-DF2": {"apart": {"Co(CO)3(NO)*": "Co to 2 Si; N to 1 Si; O to 1 Si"}, "along_the_path": {"before": {"eV_against_the_top_on_the_structures_mesh": -0.22, "parting_Co1–N8_Å": 2.02, "bonded": "Co to 2 Si; N to 2 Si; O to 1 Si"}, "top": {"eV_against_the_top_on_the_structures_mesh": 0.0, "parting_Co1–N8_Å": 2.4, "bonded": "Co to 2 Si; N to 2 Si; O to 1 Si"}, "after": {"eV_against_the_top_on_the_structures_mesh": -1.15, "parting_Co1–N8_Å": 3.09, "bonded": "Co to 2 Si; N to 3 Si; O to 1 Si"}}, "at_the_top": {"bonds_to_the_slab_Å": {"Co1–Si(l)": [2.35, 2.38], "N8–Si(l)": [1.8, 1.82], "O9–Si(l)": [1.73]}, "own_bonds_Å": {"Co1–C2": 1.77, "C2–O3": 1.15, "Co1–C4": 1.77, "C4–O5": 1.15, "Co1–C6": 1.77, "C6–O7": 1.16, "N8–O9": 1.47}, "bader_charge_e": -2.46, "bader_charges_e": {"Co1": 0.37, "C2": 0.9, "O3": -1.11, "C4": 0.91, "O5": -1.12, "C6": 0.9, "O7": -1.11, "N8": -1.24, "O9": -0.96}, "work_function_eV": {"the_layer_alone": 4.54, "with_it": 5.0}, "wavenumbers_cm-1": "268i 18 36 52 61 74 86 100 120 176 245 337 352 379 386 459 478 511 520 527 543 558 671 724 1979 1982 2023"}}, "notes": ["The clean face's top is no saddle.", "Where a top lies below the reactants or the products, the barrier is only the rise to the higher of those."], "doubts": ["Some of these results are doubtful; see the notes after them."], "notes_on_the_results": {"doubts": ["In rev-vdW-DF2 1 of 2 starts of Co(CO)3(NO)* didn't stay as they were. The lowest of those became CoN(CO)3* + O*, 2.85 eV below the given state, which may be short-lived.", "Co(CO)3(NO)* on the clean face has a pose 0.45 eV lower in rev-vdW-DF2 that counts as broken, though its Co–C distance is only 2.57 Å, so its energy depends on where a bond is taken to end.", "In rev-vdW-DF2 4 of 5 starts of Co(CO)3(NO)* on the clean face didn't stay as they were. The lowest of those became CoN(CO)2* + CO* + O*, 3.19 eV below the given state, which may be short-lived.", "On PET-MAD 12 of 112 starts of Co(CO)3(NO)* on the clean face broke up, so it may split as it lands. Its state is only the lowest that stayed whole.", "The top moves an atom of the slab or the layer by 1.1 Å, so it doesn't simply lie on the face as that was cut."]}, "run_times": ["a search for a fragment's layers with the learned potential PET-MAD (120 atoms): 4,148 s on 16 vCPUs (AMD EPYC).", "anneals by molecular dynamics, and relaxations with a learned potential, and not DFT (112 atoms): 157 s on one shared H100.", "relaxations with a learned potential, and not DFT (112 atoms): 2 s on one shared H100.", "rev-vdW-DF2 relaxation of a slab in our DFT code, 5 runs (112 atoms): 84 to 262 s each on 16 vCPUs (AMD EPYC, Intel Xeon).", "rev-vdW-DF2 single point on a slab in our DFT code, with a search for lower electronic states, 4 runs (112 to 121 atoms): 28 to 774 s each on 16 vCPUs (AMD EPYC, Intel Xeon).", "a search for a fragment's poses with the learned potential PET-MAD (121 atoms): 2,811 s on 16 vCPUs (Intel Xeon).", "a search for a step's saddles with the learned potential PET-MAD (121 atoms): 1,436 s on 16 vCPUs (AMD EPYC).", "rev-vdW-DF2 search for a saddle and its ends in our DFT code, with the learned potential PET-MAD choosing the steps (121 atoms): 4,868 s on 16 vCPUs (Intel Xeon).", "r²SCAN+rVV10 single point on a slab in our DFT code, with a search for lower electronic states, 2 runs (112 to 121 atoms): 271 to 289 s each on 16 vCPUs (Intel Xeon).", "optB88-vdW single point on a slab in our DFT code, with a search for lower electronic states, 2 runs (112 to 121 atoms): 52 to 87 s each on 16 vCPUs (AMD EPYC, Intel Xeon).", "RPBE single point on a slab in our DFT code, with a search for lower electronic states, 2 runs (112 to 121 atoms): 97 to 112 s each on 16 vCPUs (AMD EPYC, Intel Xeon).", "rev-vdW-DF2 force constants of an adsorbate by finite differences in our DFT code, 2 runs (121 atoms): 759 to 1,081 s each on 16 vCPUs (AMD EPYC, Intel Xeon)."]}